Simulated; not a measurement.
{"material": "amorphous SiO₂/largely crystalline HfO₂ with an oxide layer of 50% Lu and 50% Y", "family": "dipole layers between amorphous silica and largely crystalline hafnia", "design": {"dopant": "Lu", "codopant": "Y", "share": 50}, "added_cations_1e14_per_cm2": {"Lu": 3.63, "Y": 3.63}, "method": "Learned potentials made this structure. NEP89 quenched the two films, and PET-MAD relaxed them, and then, with every mass set to 25 u, melted the middle of the stack at 5000 K, held it at 3200 K for 4.5 ps, cooled it to 1400 K in 9 ps and then to 100 K, and relaxed it. r²SCAN at 500 eV (PAW, Γ point, dipole correction) then relaxed it for up to 12 steps, towards 0.12 eV/Å. Atoms tagged 0 stayed where the potentials put them, and those tagged 2 moved as one body. The undoped stacks' and crystalline oxides' values were calculated beforehand in the DFT code, with the same PAW files. A threshold shift is the vacuum step of a blank, which is the same stack with a layer of HfO₂, less this stack's.", "check_against_measurements": "This method missed its check: for six elements, differences between mean shifts were 0.32 V off, where 0.25 was allowed and predicting no change gives 0.44. That supports a large change's direction, and not its size. The other quantities are unchecked. No measured shift was compared for Lu. Measured with Y alone, in other stacks: −0.14 V for 0.1 nm of its oxide, and −0.22 V for 0.7 nm (Zheng et al., IEEE Transactions on Electron Devices, 2022).", "limits": "There is no silicon channel, gate metal or fixed charge, and the layer was put at the interface by hand. The potentials have no explicit long-range electrostatics. PET-MAD's energies favour large dipoles more than r²SCAN's do, so it probably exaggerates differences between layers. The slab's free faces can set its gap. The melt's height is fixed by an assumed volume for each oxide, which the added thickness mostly repeats.", "note": "This is one small glass. Its step scatters from glass to glass by 0.6 to 1.2 V, depending on the layer, so only the mean of many is a prediction. A state's shares are as the DFT code divides it among the atoms, and another division would give other shares.", "zero_of_the_shifts": "The blank only adds HfO₂ to HfO₂, which should shift nothing, yet its vacuum step lies 0.26 ± 0.05 V from that of the stack with no layer, for an unknown cause. So the zero of these shifts is unsure by about that much, and those from the blank were mostly more negative than the measured ones.", "threshold_shift_of_all_cells_V": {"mean": -0.373, "standard_error": 0.077, "cells": 128, "mean_from_the_stack_with_no_layer": -0.108}, "r2SCAN": {"vacuum_step_hafnia_less_silica_eV": -1.297, "slab_gap_eV": 3.943, "highest_filled_state_shares": {"O": 0.96, "Si": 0.0, "Hf": 0.04, "Lu": 0.0, "Y": 0.0}, "lowest_empty_state_shares": {"O": 0.43, "Si": 0.01, "Hf": 0.36, "Lu": 0.01, "Y": 0.19}, "threshold_shift_V": -0.631, "largest_force_left_eV_per_angstrom": 0.074, "dopants": {"Lu": {"effective_coordination_number": 5.07, "oxygen_bond_angstrom": 2.186, "share_of_its_oxygens_on_Si": 0.67, "share_of_its_oxygens_on_Hf": 0.33}, "Y": {"effective_coordination_number": 5.22, "oxygen_bond_angstrom": 2.274, "share_of_its_oxygens_on_Si": 0.5, "share_of_its_oxygens_on_Hf": 0.55}}, "Si_O_Si_bridges": 39, "oxygens_on_one_Si": 18, "O_O_bonds": 0}, "structure_from_the_learned_potentials": {"cell_angstrom": [10.5, 10.5, 29.0], "elements": "O O O O Si O O Si Si Si O O Si O O O O Si Si O O O O O Si Si O Si O O O O O Si Si Si O Si Si Si Si O O O O O O Si O O O O O O O O O O Si Si Si O O Si O O Si O O O Si O O O O O Hf O O Hf O O O O Hf O O O O O O O Hf O Hf O Hf O O Hf O O Hf Hf Hf Hf O Hf Hf O O Hf O O Hf O O O O O O Hf Hf O Hf O O O O O Hf Hf Hf O O Hf O Hf O O Hf O O O Lu Y O O Y O O O Lu Y O O Y O Lu Lu O O O O", "tags": "10110100000110001001000101100101011111111000110110010101111011101001000121111222212212211111221112221112111221121212212121112112121222221221122211111111111111111111", "positions_angstrom": [[2.059, 10.493, 9.843], [8.428, 9.501, 7.392], [1.228, 2.732, 9.566], [1.593, 5.629, 10.648], [6.46, 1.243, 5.915], [7.908, 7.104, 11.972], [7.334, 5.438, 5.632], [0.918, 10.482, 6.429], [5.293, 10.36, 8.16], [8.407, 6.592, 6.09], [3.147, 2.494, 5.998], [0.476, 6.357, 12.904], [7.054, 8.178, 11.165], [2.041, 4.934, 5.968], [6.105, 4.55, 7.882], [6.341, 0.931, 7.508], [5.142, 10.364, 9.737], [0.314, 2.493, 8.242], [7.405, 8.448, 8.087], [0.544, 1.944, 13.995], [0.814, 1.424, 7.152], [8.409, 8.034, 5.26], [5.873, 8.886, 7.699], [4.731, 5.32, 10.118], [0.693, 5.272, 6.836], [6.955, 0.674, 11.982], [5.296, 0.995, 12.376], [3.574, 0.929, 6.043], [9.287, 2.164, 8.635], [4.874, 2.738, 9.699], [3.861, 0.274, 7.519], [1.801, 10.314, 12.658], [2.281, 0.068, 5.531], [0.87, 9.645, 9.246], [1.803, 1.263, 13.274], [1.388, 5.206, 12.245], [3.234, 7.278, 9.467], [1.706, 6.746, 9.463], [9.066, 1.149, 9.933], [0.936, 6.01, 16.266], [0.404, 8.716, 14.984], [7.872, 6.982, 7.583], [10.147, 10.115, 5.481], [5.003, 0.852, 5.245], [7.559, 1.071, 10.488], [0.843, 8.106, 9.97], [0.218, 3.897, 7.501], [4.836, 0.952, 14.008], [1.933, 8.45, 14.483], [9.927, 5.966, 6.065], [1.153, 6.205, 8.064], [7.078, 9.569, 12.066], [7.592, 0.254, 5.255], [1.034, 6.635, 17.775], [3.555, 4.084, 8.009], [9.886, 1.822, 11.227], [3.24, 1.47, 14.079], [5.526, 7.688, 10.963], [0.756, 2.674, 11.105], [6.264, 4.364, 6.25], [4.231, 6.782, 10.695], [9.907, 10.292, 9.657], [0.232, 3.983, 11.949], [4.898, 4.13, 8.922], [2.092, 2.15, 11.853], [6.743, 2.852, 5.8], [3.355, 4.049, 6.383], [5.27, 10.047, 14.68], [0.94, 9.397, 7.633], [4.732, 4.597, 5.695], [8.635, 9.6, 5.782], [7.632, 8.495, 9.682], [4.591, 9.476, 21.939], [6.071, 4.344, 19.806], [8.365, 9.036, 17.821], [6.162, 6.068, 17.827], [9.82, 4.056, 18.167], [7.36, 0.73, 23.699], [2.062, 9.475, 21.733], [0.82, 2.477, 23.322], [7.359, 7.733, 23.711], [8.548, 7.782, 20.087], [7.359, 4.226, 23.705], [4.916, 4.231, 23.748], [4.573, 7.84, 18.248], [4.916, 7.725, 23.75], [4.595, 2.479, 21.934], [6.023, 7.699, 19.781], [8.581, 4.14, 20.026], [5.707, 4.044, 16.519], [3.35, 4.275, 20.039], [0.248, 9.744, 18.75], [6.065, 2.477, 23.328], [9.838, 9.476, 21.942], [4.641, 4.385, 18.335], [3.559, 6.056, 18.166], [7.211, 2.624, 19.679], [4.918, 0.729, 23.75], [7.311, 5.986, 21.75], [6.063, 9.476, 23.331], [7.75, 1.575, 13.058], [3.342, 7.744, 20.109], [6.527, 5.807, 15.725], [0.814, 5.977, 23.324], [6.61, 9.218, 16.076], [2.056, 9.397, 19.593], [0.797, 4.462, 19.413], [3.476, 7.727, 22.219], [6.059, 5.978, 23.331], [8.042, 0.724, 19.86], [0.161, 2.193, 18.174], [8.724, 7.729, 22.232], [3.236, 3.292, 17.377], [7.309, 9.478, 21.746], [6.445, 2.166, 16.682], [4.594, 5.979, 21.931], [10.172, 4.231, 23.752], [8.083, 2.838, 17.725], [2.113, 7.73, 23.697], [7.565, 0.556, 16.187], [9.84, 5.981, 21.938], [9.95, 7.797, 18.526], [7.228, 9.327, 19.523], [2.939, 0.661, 20.04], [3.48, 4.228, 22.216], [5.641, 2.114, 18.467], [5.874, 9.536, 17.965], [2.066, 2.48, 21.733], [0.113, 4.618, 16.365], [2.113, 4.224, 23.69], [7.283, 6.01, 19.56], [3.481, 0.727, 22.216], [8.727, 4.229, 22.231], [10.173, 0.729, 23.751], [9.842, 2.481, 21.938], [0.818, 9.475, 23.323], [8.063, 4.881, 14.585], [8.73, 0.728, 22.228], [2.113, 0.725, 23.687], [2.527, 4.573, 13.154], [2.055, 6.04, 19.607], [2.063, 5.984, 21.737], [10.17, 7.725, 23.755], [7.315, 2.483, 21.744], [9.58, 0.474, 17.436], [2.076, 2.543, 19.28], [7.525, 7.613, 15.25], [10.05, 8.733, 13.592], [3.709, 7.254, 14.427], [5.088, 7.72, 16.151], [3.327, 7.13, 12.089], [3.065, 9.055, 17.942], [8.931, 6.834, 13.72], [3.564, 3.874, 15.09], [5.012, 5.506, 14.514], [10.452, 7.204, 15.627], [9.195, 3.014, 13.572], [0.768, 7.608, 20.013], [3.757, 1.169, 10.463], [1.306, 8.365, 12.285], [0.089, 9.898, 15.976], [5.402, 2.179, 14.89], [2.38, 5.829, 15.572], [8.857, 6.001, 18.216]]}, "structure_after_r2SCAN": {"cell_angstrom": [10.5, 10.5, 29.0], "elements": "O O O O Si O O Si Si Si O O Si O O O O Si Si O O O O O Si Si O Si O O O O O Si Si Si O Si Si Si Si O O O O O O Si O O O O O O O O O O Si Si Si O O Si O O Si O O O Si O O O O O Hf O O Hf O O O O Hf O O O O O O O Hf O Hf O Hf O O Hf O O Hf Hf Hf Hf O Hf Hf O O Hf O O Hf O O O O O O Hf Hf O Hf O O O O O Hf Hf Hf O O Hf O Hf O O Hf O O O Lu Y O O Y O O O Lu Y O O Y O Lu Lu O O O O", "tags": "10110100000110001001000101100101011111111000110110010101111011101001000121111222212212211111221112221112111221121212212121112112121222221221122211111111111111111111", "positions_angstrom": [[2.101, 10.428, 9.848], [8.428, 9.501, 7.392], [1.268, 2.687, 9.536], [1.735, 5.586, 10.563], [6.46, 1.243, 5.915], [8.078, 7.036, 11.83], [7.334, 5.438, 5.632], [0.918, 10.482, 6.429], [5.293, 10.36, 8.16], [8.407, 6.592, 6.09], [3.147, 2.494, 5.998], [0.759, 6.286, 12.851], [7.178, 8.134, 11.114], [2.041, 4.934, 5.968], [6.105, 4.55, 7.882], [6.341, 0.931, 7.508], [5.166, 10.324, 9.733], [0.314, 2.493, 8.242], [7.405, 8.448, 8.087], [0.654, 1.823, 13.924], [0.814, 1.424, 7.152], [8.409, 8.034, 5.26], [5.873, 8.886, 7.699], [4.781, 5.292, 10.102], [0.693, 5.272, 6.836], [7.024, 0.586, 11.94], [5.368, 0.888, 12.296], [3.574, 0.929, 6.043], [9.287, 2.164, 8.635], [4.898, 2.725, 9.675], [3.861, 0.274, 7.519], [2.059, 10.236, 12.61], [2.281, 0.068, 5.531], [0.901, 9.615, 9.239], [1.935, 1.172, 13.235], [1.591, 5.114, 12.144], [3.327, 7.271, 9.397], [1.798, 6.728, 9.414], [9.099, 1.123, 9.912], [1.236, 5.869, 15.966], [0.664, 8.633, 14.83], [7.872, 6.982, 7.583], [10.147, 10.115, 5.481], [5.003, 0.852, 5.245], [7.597, 0.998, 10.449], [0.918, 8.066, 9.932], [0.218, 3.897, 7.501], [4.943, 0.816, 13.921], [2.188, 8.355, 14.359], [9.927, 5.966, 6.065], [1.153, 6.205, 8.064], [7.168, 9.482, 12.062], [7.592, 0.254, 5.255], [1.4, 6.376, 17.502], [3.555, 4.084, 8.009], [9.918, 1.819, 11.205], [3.375, 1.412, 14.023], [5.664, 7.627, 10.874], [0.825, 2.616, 11.077], [6.264, 4.364, 6.25], [4.34, 6.772, 10.616], [9.958, 10.278, 9.656], [0.367, 3.947, 11.905], [4.898, 4.13, 8.922], [2.145, 2.054, 11.805], [6.743, 2.852, 5.8], [3.355, 4.049, 6.383], [5.407, 9.913, 14.571], [0.94, 9.397, 7.633], [4.732, 4.597, 5.695], [8.635, 9.6, 5.782], [7.724, 8.542, 9.653], [5.035, 9.26, 21.604], [6.503, 4.152, 19.497], [8.694, 8.825, 17.502], [6.516, 5.934, 17.577], [10.232, 3.873, 17.853], [7.804, 0.514, 23.363], [2.506, 9.258, 21.397], [1.264, 2.261, 22.986], [7.803, 7.516, 23.375], [8.968, 7.587, 19.758], [7.803, 4.009, 23.369], [5.36, 4.014, 23.412], [4.961, 7.646, 18.011], [5.36, 7.508, 23.414], [5.039, 2.263, 21.598], [6.432, 7.502, 19.535], [9.015, 3.924, 19.698], [6.142, 3.924, 16.253], [3.772, 4.066, 19.72], [0.6, 9.556, 18.469], [6.508, 2.261, 22.992], [10.282, 9.26, 21.606], [5.041, 4.218, 18.051], [3.94, 5.864, 17.843], [7.626, 2.438, 19.353], [5.362, 0.513, 23.414], [7.755, 5.769, 21.414], [6.507, 9.26, 22.995], [7.823, 1.473, 13.016], [3.746, 7.544, 19.79], [6.804, 5.719, 15.471], [1.258, 5.761, 22.988], [6.949, 9.092, 15.852], [2.429, 9.195, 19.261], [1.212, 4.242, 19.108], [3.92, 7.511, 21.883], [6.503, 5.762, 22.995], [8.484, 0.524, 19.482], [0.581, 2.025, 17.848], [9.168, 7.512, 21.897], [3.623, 3.156, 17.071], [7.753, 9.262, 21.41], [6.786, 2.028, 16.384], [5.037, 5.763, 21.595], [10.616, 4.015, 23.416], [8.495, 2.648, 17.398], [2.557, 7.514, 23.361], [7.884, 0.404, 15.921], [10.284, 5.764, 21.602], [10.34, 7.611, 18.18], [7.62, 9.122, 19.229], [3.353, 0.439, 19.7], [3.923, 4.012, 21.88], [6.028, 1.941, 18.17], [6.217, 9.37, 17.74], [2.51, 2.263, 21.397], [0.423, 4.469, 16.003], [2.557, 4.008, 23.354], [7.695, 5.826, 19.252], [3.925, 0.511, 21.88], [9.171, 4.013, 21.895], [10.617, 0.512, 23.415], [10.286, 2.265, 21.602], [1.262, 9.258, 22.987], [8.335, 4.792, 14.331], [9.174, 0.512, 21.892], [2.557, 0.509, 23.351], [2.775, 4.414, 12.921], [2.441, 5.83, 19.283], [2.507, 5.767, 21.402], [10.614, 7.509, 23.419], [7.759, 2.267, 21.408], [9.855, 0.358, 17.268], [2.503, 2.331, 18.93], [7.844, 7.507, 15.0], [10.298, 8.642, 13.445], [4.009, 7.245, 14.282], [5.474, 7.553, 15.925], [3.484, 7.109, 12.007], [3.415, 8.811, 17.611], [9.197, 6.726, 13.512], [3.846, 3.792, 14.824], [5.273, 5.431, 14.284], [10.713, 7.14, 15.524], [9.319, 2.897, 13.462], [1.167, 7.408, 19.678], [3.794, 1.145, 10.45], [1.554, 8.307, 12.162], [0.376, 9.85, 15.772], [5.582, 2.05, 14.728], [2.671, 5.74, 15.271], [9.238, 5.803, 17.904]]}, "run_times": ["melt and quench of 2 cells with the learned potential PET-MAD, 64 runs (164 atoms): 2,047 to 5,212 s each on 4 vCPUs (AMD EPYC, Intel Xeon).", "r²SCAN relaxation, 128 runs (164 atoms): 135 to 1,045 s each on 16 vCPUs (AMD EPYC, Intel Xeon).", "HSE06 single point, 4 runs (164 atoms): 810 to 1,024 s each on 16 vCPUs (Intel Xeon)."]}